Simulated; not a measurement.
{"capacitor": "A film of wurtzite Al₀.₈₆Sc₀.₁₄N (0001), 8 cation planes thick, at the polar bulk's lattice, between Ir(111) electrodes", "model": "It's a periodic stack at 0 K, which starts as one domain with abrupt, coherent interfaces, though the search may move their outermost anions. One slab of the electrode joins the film's top to the next image's bottom, which shorts the capacitor. The cell's area is 60.9 Å², each plane has 7 of the film's cations, and the electrodes are strained onto it. The alloy is one ordered arrangement, with the same composition in every layer, and its rarer cations in zigzag chains of neighbours across the film, so its gap can differ from a random alloy's. Unless a change is named, the film starts stoichiometric, in whole bilayers. Polarisation is counted from the flat, layered form's, so it points to the metal-polar face.", "method": "Plane-wave PAW DFT in VASP 6.6.1 at 520 eV, with 4 irreducible k-points, Gaussian smearing of 0.15 eV and no spin. For each face the learned potential PET-MAD proposed structures, from a basin-hopping search of the registry and the outermost atoms' places, at one orientation of the electrode. Where it found several low ones, they were ranked by three DFT steps each, in a film of 6 cation planes whose middle was held as in the bulk. The whole stack's atoms and its third cell vector were then relaxed in r²SCAN+rVV10, with PET-MAD proposing the steps. Every other method is a single point on that structure. A barrier is the distance from the Fermi level to the film's band edge, extrapolated to its outermost cations along the straight line of the electrostatic potential at its middle's atoms, whose slope is the field. In a polar (001) fluorite that line is fitted with a tail from each face, which falls to 31% a plane, so its field is the one that the middle would have without the faces' distortions. r²SCAN+rVV10's edges are those of a crystal that repeats the film's middle, on a Γ-centred mesh and without spin–orbit coupling. Each other method's edges are those, moved by its difference from r²SCAN+rVV10 in the bulk. r²SCAN+rVV10, PBEsol, LDA and RPBE, whose gaps are too small, are each self-consistent in the whole stack, as is TASK, whose gap is wider. The values with HSE06's edges keep r²SCAN+rVV10's potential and Fermi level in the stack. The polarisation is the Berry phase of the crystal that repeats the middle, and the displacement field adds the electrons' response to the film's field, by PBEsol's optical permittivity. A layer's offset is null where it lacks a fifth or more of the bulk's anions. A contact is a pair within 1.2 times the sum of its covalent radii, and isn't a bond where anions lie between two metals.", "known_errors": "These ideal interfaces miss our marks against measured ones, which are rough, oxidised and full of defects. Our 52 barriers with HSE06's edges are a mean of 0.6 eV (28%) off, counting three that we couldn't calculate as wholly wrong, and their changes between electrodes 0.47 eV (94%), with 71% of signs right. In GaN the Fermi level always came out too near the valence band, by up to 1.2 eV. In our own tests, HSE06 in the whole stack differed from its edges alone by a mean of 0.15 eV, and by up to 0.7 (25%). An electrode twice as thick moved two stacks' barriers by up to 0.07 eV (3%), and Quantum ESPRESSO matched VASP's PBEsol barriers to a mean of 0.01 eV (under 1%). The barriers' changes on switching also miss our mark. Eight are a mean of 0.7 eV (130%) from measured ones, which is worse than guessing no change. SrRuO₃'s screening length on BaTiO₃ is 2.1 and 3.4 times two measured ones. An electrode twice as thick moved two stacks' changes by 0.05 eV (14 and 10%). Faces of nearly the same energy can have very different barriers, and the search can miss a lower one. Between HfO₂, Hf₀.₅Zr₀.₅O₂ and ZrO₂ on one electrode, beyond the usual shift between those films, 30% of the barriers differed by over 0.25 eV (14% of their mean), and the worst by 2.5 eV, which can reverse the change on switching. So such a difference may come from the face that was found, and not from the film or electrode.", "numerical_checks": "The relaxation took 4 DFT points, and left a largest force of 0.026 eV/Å. A single point with spin ended with no moment over 0.05 µB. A finer k-mesh moves PBEsol's barriers by up to 0.005 eV (0.2% of its gap), and the voltage across the film from 0.302 to 0.293 V (by 3%).", "the_film's_bulk": {"lattice": "stress-free", "atoms_in_its_cell": 28, "that_cell's_r²SCAN+rVV10_edges_A": [8.374, 8.395, 4.972], "angles_deg": [90.0, 90.0, 120.0], "gaps_eV": {"r²SCAN+rVV10": 3.91, "PBEsol": 3.4, "LDA": 3.35, "RPBE": 3.53, "TASK": 4.55, "HSE06": 4.85}, "the_polar_phase's_r²SCAN+rVV10_polarisation_across_the_film_uC_per_cm2": 123.4, "its_PBEsol_optical_permittivity": 5.12}, "the_electrodes": {"crystal": "fcc Ir", "face": "Ir(111)", "r²SCAN+rVV10_bulk_a_b_c_A": [3.847, 3.847, 3.847], "principal_strains_to_fit_the_film_percent": [2.9, 2.6], "atomic_planes": 5, "atoms_in_its_first_plane": {"Ir": 9}}, "on_switching": {"about": "The downward state is the upward one inverted. Each polarity has its own lowest interfaces, so these include any change in their bonding or registry, which a real electrode may not follow. The effective screening length is ε₀ times the barrier's change over the displacement field's, and is negative where that bonding outweighs the imperfect screening.", "either_electrode": {"electron_barrier_with_the_polarisation_pointing_away_less_towards_it_eV": {"r²SCAN+rVV10": -0.3, "PBEsol": -0.3, "LDA": -0.28, "RPBE": -0.3, "TASK": -0.31, "the_methods_agree_in_sign": "yes", "PBEsol_on_a_finer_k-mesh": -0.29}, "r²SCAN+rVV10_effective_screening_length_A": -0.01}}, "polarised_upwards": {"outcome": "It stays polar, with 101% of the bulk's polarisation across its middle.", "between_the_outermost_cation_planes_A": 17.5, "barriers_at_the_bottom_and_top_eV": {"HSE06's edges on r²SCAN+rVV10's line-up": {"for_electrons": [2.56, 2.86], "for_holes": [2.29, 2.0]}, "r²SCAN+rVV10": {"for_electrons": [2.24, 2.53], "for_holes": [1.68, 1.39]}, "PBEsol": {"for_electrons": [1.89, 2.19], "for_holes": [1.52, 1.22]}, "LDA": {"for_electrons": [1.84, 2.12], "for_holes": [1.52, 1.24]}, "RPBE": {"for_electrons": [1.98, 2.28], "for_holes": [1.56, 1.26]}, "TASK": {"for_electrons": [2.68, 2.98], "for_holes": [1.88, 1.58]}, "PBEsol_on_a_finer_k-mesh": {"for_electrons": [1.89, 2.18], "for_holes": [1.52, 1.23]}}, "upward_field_in_the_film_MV_per_cm": {"r²SCAN+rVV10": 1.7, "PBEsol": 1.7, "LDA": 1.6, "RPBE": 1.7, "TASK": 1.7}, "r²SCAN+rVV10_in_the_middle": {"upward_polarisation_of_its_structure_at_no_field_uC_per_cm2": 124.4, "upward_displacement_field_uC_per_cm2": 125.2, "strain_across_the_film_percent": 0.0}, "r²SCAN+rVV10_cation_planes_from_the_bottom": {"height_A": [0.0, 2.5, 4.99, 7.48, 9.97, 12.46, 14.96, 17.5], "cations'_offset_above_their_layer's_anions_A": [0.51, 0.57, 0.56, 0.56, 0.56, 0.56, 0.57, 0.6], "that_offset_in_the_bulk_A": [0.56, 0.56, 0.56, 0.56, 0.56, 0.56, 0.56, 0.56], "states_at_the_Fermi_level_per_eV_and_cation": [0.022, 0.0018, 0.00029, 4.3e-05, 0.00011, 0.00061, 0.0075, 0.021], "cations'_mean_Bader_charge_e": [2.32, 2.32, 2.32, 2.32, 2.32, 2.32, 2.32, 2.26]}, "r²SCAN+rVV10_interfaces": {"bottom": {"outermost_cations_to_the_electrode's_first_plane_A": 2.61, "that_plane's_buckling_A": 0.3, "outermost_non-metals'_heights_beyond_those_cations_A": {"N": [0.42, 0.47, 0.52, 0.53, 0.54, 0.54, 0.54]}, "contacts_from_the_film_to_the_electrode": [{"pair": "N–Ir", "per_nm2": 11.5, "shortest_and_mean_A": [2.09, 2.15]}, {"pair": "Sc–Ir", "per_nm2": 6.6, "shortest_and_mean_A": [2.64, 3.31]}, {"pair": "Al–Ir", "per_nm2": 11.5, "shortest_and_mean_A": [2.84, 2.91]}], "Bader_charge_of_the_electrode's_nearer_half_e_per_nm2": 1.62, "outermost_non-metals'_mean_Bader_charges_e": {"N": -1.94}, "search": "PET-MAD relaxed 192 structures, and DFT tried 3. In J/m² over the chosen one they had 0.00, 0.04, 0.04 in r²SCAN+rVV10, roughly, and 0.00, 0.04, 0.05 on PET-MAD."}, "top": {"outermost_cations_to_the_electrode's_first_plane_A": 2.4, "that_plane's_buckling_A": 0.2, "outermost_non-metals'_heights_beyond_those_cations_A": {"N": [-0.69, -0.67, -0.66, -0.65, -0.65, -0.63, -0.26]}, "contacts_from_the_film_to_the_electrode": [{"pair": "Al–Ir", "per_nm2": 19.7, "shortest_and_mean_A": [2.52, 2.79]}, {"pair": "Sc–Ir", "per_nm2": 6.6, "shortest_and_mean_A": [2.64, 3.13]}], "Bader_charge_of_the_electrode's_nearer_half_e_per_nm2": -5.93, "outermost_non-metals'_mean_Bader_charges_e": {"N": -2.28}, "search": "Of 192 structures relaxed on PET-MAD, no other was distinct and low enough to try in DFT."}}, "r²SCAN+rVV10_structure": {"formula": "N56Sc8Al48Ir45", "cell_A": [[8.374, 0.0, 0.0], [-4.201, 7.268, 0.0], [2.644, 1.437, 31.203]], "only_these_atoms_are_printed": "those from 0.7 Å inside the outermost cations' planes to 3.7 Å outside", "atoms_x_y_z_A": "Ir 4.17 7.23 -2.82; Ir -0.02 4.81 -2.71; Ir 6.94 2.18 -2.58; Ir -2.64 4.77 -2.58; Ir 1.24 7.10 -2.58; Ir 2.97 4.89 -2.57; Ir 1.35 2.57 -2.56; Ir 4.18 2.39 -2.56; Ir 2.61 0.11 -2.53; N -1.86 4.57 -0.54; N 3.47 5.26 -0.54; N 7.02 1.58 -0.54; N 1.13 3.34 -0.53; N 0.73 6.57 -0.52; N 4.19 2.41 -0.47; N 2.05 0.34 -0.42; Sc 4.14 7.24 -0.18; Al -1.08 6.19 0.01; Al -0.66 3.17 0.02; Al 1.74 5.08 0.03; Al 2.43 2.10 0.04; Al 4.78 4.10 0.04; Al 5.34 1.05 0.05; N 2.45 2.25 16.81; N 5.35 1.02 16.83; N -1.08 6.10 16.84; N -0.59 3.05 16.85; N 1.79 5.15 16.85; N 4.85 4.16 16.87; N 4.02 7.19 17.24; Al 4.22 2.45 17.42; Al 0.64 6.54 17.45; Al -1.72 4.46 17.49; Al 1.18 3.46 17.51; Sc 1.89 0.39 17.53; Al 7.06 1.41 17.54; Al 3.54 5.38 17.56; Ir 4.03 7.08 19.78; Ir 5.44 4.62 19.89; Ir -0.15 4.64 19.90; Ir 1.24 2.26 19.91; Ir 2.66 4.59 19.91; Ir 1.20 7.06 19.92; Ir 6.79 2.21 19.92; Ir 4.04 2.21 19.93; Ir -1.51 7.06 19.98"}}, "run_times": ["r²SCAN+rVV10 relaxation of the film's bulk crystal in VASP (28 atoms): 7,406 s on 32 vCPUs (AMD EPYC).", "r²SCAN+rVV10, PBEsol, LDA, RPBE, TASK band edges of the film's bulk crystal in VASP (28 atoms): 233 s on 32 vCPUs (AMD EPYC).", "HSE06 band edges of the film's bulk crystal in VASP (28 atoms): 884 s on 32 vCPUs (AMD EPYC).", "r²SCAN+rVV10 Berry phases and PBEsol optical permittivity of the film's bulk crystal in VASP (28 atoms): 1,209 s on 32 vCPUs (AMD EPYC).", "r²SCAN+rVV10 relaxation of an electrode's bulk crystal in VASP (4 atoms): 359 s on 16 vCPUs (AMD EPYC).", "search for an interface's structure with the learned potential PET-MAD, 2 runs (101 atoms): 423 to 489 s each on 32 vCPUs (AMD EPYC, Intel Xeon).", "first relaxation of a capacitor with the learned potential PET-MAD, 4 runs (129 to 157 atoms): 17 to 19 s each on 8 vCPUs (AMD EPYC, Intel Xeon).", "r²SCAN+rVV10 relaxation of a capacitor in VASP, with steps from PET-MAD, 4 runs (129 to 157 atoms): 1,480 to 3,072 s each on 32 vCPUs (AMD EPYC, Intel Xeon).", "r²SCAN+rVV10 single point of a capacitor in VASP, with Bader charges by critic2 (157 atoms): 1,702 s on 32 vCPUs (AMD EPYC).", "PBEsol, LDA, RPBE single points of a capacitor in VASP (157 atoms): 1,446 s on 32 vCPUs (AMD EPYC).", "PBEsol single point of a capacitor in VASP (157 atoms): 821 s on 32 vCPUs (AMD EPYC).", "r²SCAN+rVV10 single point of a capacitor with spin in VASP (157 atoms): 2,799 s on 32 vCPUs (AMD EPYC).", "TASK single point of a capacitor in VASP (157 atoms): 1,325 s on 32 vCPUs (Intel Xeon).", "r²SCAN+rVV10 band edges and Berry phase of a crystal that repeats the film's middle in VASP (28 atoms): 88 s on 32 vCPUs (Intel Xeon)."]}